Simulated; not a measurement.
{"formula": "ScAg2", "space_group": "I4/mmm", "property": "surface energy and work function", "of": {"face": "(1 0 1)", "terminations": ["Ag, with Ag at 1.10 Å beneath it as cut", "Sc, with Ag at 1.09 Å beneath it as cut"]}, "method": {"name": "r²SCAN on a slab", "program": "dft", "known_error": "In our r²SCAN tests, work functions were 0.2 eV too low on average and up to 0.7 (37 faces of 16 crystals), and five elements' mean surface energies within 21% of measurement; compounds' are untested."}, "notes": ["The surface stress is rough: in our test on one face of a metal, it went from 0.8 to 1.9 N/m with the mesh and the thickness.", "The cut breaks 29.5 Sc–Ag (2.91 to 2.97 Å), 11.8 Ag–Ag (2.91 Å) and 5.9 Sc–Sc (3.53 Å) bonds per nm², for the two new faces together.", "The slab's two sides differ, so its energy and stress are their means, and any pair of numbers is in the order of the terminations.", "The slab is bare and stoichiometric. A learned potential (PET-OMat) chose its cut and starting positions, from which r²SCAN relaxed it, with its middle held. A reconstruction may have been missed, and no other thickness was tried."], "structure": {"cell": {"a": 3.535, "c": 8.911}, "sites": [["Sc", "2a", 0, 0, 0], ["Ag", "4e", 0, 0, 0.3331]], "relaxed_in": "r²SCAN", "starting_structure": "a calculated one from the Materials Project", "slab": {"atoms": 15, "thickness_A": 16.4, "surface_cell": {"a": 3.53, "b": 5.11, "gamma": 110.2}}}, "values": {"mean_surface_energy_J_per_m2": 1.55, "work_function_eV": [3.88, 3.19], "mean_tensile_surface_stress_averaged_over_directions_N_per_m": 1.4, "outer_atoms_move_out_from_slab_middle_A": [{"Ag": -0.08}, {"Sc": -0.13}]}, "ground_state": {"method": "r²SCAN", "program": "dft", "energy_above_hull_meV_per_atom": 0, "magnetic_order": "none"}, "notes_on_the_results": {"notes": ["Another cut of this face gives 1.57 J/m², as the mean of its two sides."]}, "run_times": {"this_property": ["The learned potential PET-OMat, first guess at the structure, which DFT may not use (3 atoms): 6 s on 4 vCPUs (Intel Xeon).", "The learned potential PET-OMat, screening and relaxations of candidate slabs, 3 runs (at most 112 atoms): from 16 s (1 face) to 62 s (12 faces) on 16 vCPUs (Intel Xeon), summing to 96 s.", "r²SCAN relaxation in a fixed cell, 4 runs (cell with vacuum): from 12 s (12 atoms, 121 k-points, 3 steps) to 84 s (30 atoms, 44 k-points, 4 steps) on 16 vCPUs (AMD EPYC), summing to 2.7 min.", "r²SCAN single point, 3 runs (cell with vacuum): from 21 s (18 atoms, 121 k-points) to 1.7 min (30 atoms, 96 k-points) on 16 vCPUs (AMD EPYC), summing to 3.0 min.", "r²SCAN single point, 5 runs: from 25 s (3 atoms, 3,146 k-points) to 39 s (6 atoms, 1,920 k-points) on 4 vCPUs (AMD EPYC), summing to 2.6 min.", "Together these used 2.1 vCPU-hours.", "These runs were for 4 cuts of its faces together."]}}